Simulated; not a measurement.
{"formula": "SrCu5Al7", "space_group": "Imm2", "property": "relaxed structure and formation energy", "method": {"name": "r²SCAN", "program": "dft", "known_error": "On alloys and other crystals with few anions or none in our tests, it missed measured formation enthalpies by 0.05 eV per atom and volumes by 1.5% on average. Its competing phases and elements may have used any of our builds. Put on one zero, their energies agreed within 0.13 meV per atom in nine of ten, but about one magnetic run in fifty ended in another state."}, "notes": ["A learned potential took the relaxation's first steps, and DFT finished it. No distortion of lower symmetry was looked for, except any that an order of spins or orbitals brings, so the crystal may be unstable against one.", "The hull is built from a list of measured and predicted phases of these elements, in the same method. Most of those were relaxed by a learned potential and then loosely by DFT, which in a few left the potential's cell as it was.", "In our tests the cohesive energies of 22 transition metals missed by 0.4 eV per atom on average, and a compound carries its elements' errors in proportion.", "The states at the Fermi level are averaged over about 0.1 eV.", "A label such as Cu1 counts that element's sites, in the structure's order.", "The formation energy is relative to fcc Sr (ferromagnetic in r²SCAN, unlike the real metal; the moments lower that metal by about 8 meV per Sr atom), fcc Cu and fcc Al.", "Our list of phases has no other structure of this formula, so none was compared."], "structure": {"cell": {"a": 5.106, "b": 8.818, "c": 8.751}, "sites": [["Sr", "2a", 0, 0, 0], ["Cu", "2b", 0, 0.5, 0.2714], ["Cu", "8e", 0.2487, 0.2519, 0.7516], ["Al", "2a", 0, 0, 0.3533], ["Al", "2a", 0, 0, 0.6538], ["Al", "2b", 0, 0.5, 0.7334], ["Al", "4d", 0, 0.282, 0.4967], ["Al", "4d", 0, 0.3509, 0.0119]], "relaxed_in": "r²SCAN", "before_relaxation": {"source": "a calculated one from the Alexandria database", "space_group": "Imm2", "cell": {"a": 5.144, "b": 8.908, "c": 8.817}, "sites": [["Sr", "2a", 0, 0, 0], ["Cu", "2b", 0, 0.5, 0.271], ["Cu", "8e", 0.2485, 0.252, 0.7511], ["Al", "2a", 0, 0, 0.3534], ["Al", "2a", 0, 0, 0.6537], ["Al", "2b", 0, 0.5, 0.7321], ["Al", "4d", 0, 0.2838, 0.4961], ["Al", "4d", 0, 0.3504, 0.0112]]}}, "values": {"formation_energy_eV_per_atom": -0.271, "energy_above_hull_meV_per_atom": 46, "cohesive_energy_eV_per_atom": 3.84, "band_gap_eV": 0.0, "states_at_fermi_level_per_eV_per_atom": 0.23, "unenhanced_sommerfeld_coefficient_mJ_per_K2_per_mol_of_atoms": 0.55, "density_g_per_cm3": 5.01, "volume_Å3_per_atom": 15.15, "magnetic_order": "none", "dimensions_of_bonding": 3, "is_polar": true, "nearest_neighbours_Å": {"Cu–Al": 2.52, "Cu–Cu": 2.54, "Al–Al": 2.63, "Sr–Al": 3.03}, "neighbours": {"Sr": "10 Al at 3.03 to 3.27 Å and 10 Cu (2 at 3.24 and 8 at 3.36 Å)", "Cu1": "4 Cu at 2.57 Å, 6 Al (2 at 2.62 and 4 at 2.75 Å) and 2 Sr at 3.24 Å [distorted icosahedron]", "Cu2": "7 Al at 2.52 to 2.75 Å, 3 Cu (1 at 2.54 and 2 at 2.57 Å) and 2 Sr at 3.36 Å [icosahedron]", "Al1": "9 Al (5 at 2.63 to 2.79 and 4 at 3.19 Å), 4 Cu at 2.69 Å and 1 Sr at 3.09 Å", "Al2": "7 Al (1 at 2.63, 2 at 2.84 and 4 at 3.13 Å), 6 Cu (4 at 2.70 and 2 at 2.75 Å) and 1 Sr at 3.03 Å", "Al3": "4 Cu at 2.53 Å, 6 Al (2 at 2.76, 2 at 2.77 and 2 at 2.83 Å) and 2 Sr at 3.27 Å [distorted icosahedron]", "Al4": "5 Cu (2 at 2.52, 2 at 2.58 and 1 at 2.75 Å), 5 Al at 2.79 to 2.84 Å and 2 Sr at 3.20 Å [distorted icosahedron]", "Al5": "5 Cu (3 at 2.62 and 2 at 2.75 Å), 8 Al at 2.63 to 3.19 Å and 1 Sr at 3.10 Å"}, "lowest_mixture_of_other_formulas": [{"formula": "SrCu7Al6", "space_group": "Cmcm", "share_of_atoms": 0.479, "formation_energy_eV_per_atom": -0.351, "structure_is_by_analogy": true}, {"formula": "SrCu2Al5", "space_group": "Immm", "share_of_atoms": 0.342, "formation_energy_eV_per_atom": -0.324, "structure_is_from": "Alexandria"}, {"formula": "CuAl2", "space_group": "Fm-3m", "share_of_atoms": 0.179, "formation_energy_eV_per_atom": -0.211, "structure_is_from": "the Materials Project"}], "energy_above_that_mixture_meV_per_atom": 46}, "notes_on_the_results": {"notes": ["The relaxed crystal is itself among the listed phases, one from Alexandria.", "No lower state came from starting with parallel spins."]}, "run_times": {"relaxation_and_ground_state": ["The learned potential PET-MAD, first guess at the structure, which DFT may not use (13 atoms): 11 s on 4 vCPUs (AMD EPYC).", "r²SCAN single point, 5 runs (13 atoms): from 8 s (160 k-points, light settings) to 34 s (160 k-points, spin-polarised, light settings) on 4 vCPUs, summing to 1.8 min.", "r²SCAN relaxation (13 atoms, 180 k-points, 4 steps): 20 s on 4 vCPUs (AMD EPYC 9R45).", "r²SCAN relaxation (13 atoms, 500 k-points, 4 steps): 15 s on 16 vCPUs (AMD EPYC).", "r²SCAN single point with band energies (13 atoms, 256 k-points, bands at 228 k-points): 32 s on 4 vCPUs (AMD EPYC 9R45).", "Together these used 15 vCPU-minutes."]}}